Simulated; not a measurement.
{"formula": "CsF", "space_group": "Fm-3m", "property": "the elastic constants, and the bulk, shear and Young's moduli", "method": {"name": "small strains, starting from the crystal as relaxed in rVV10", "program": "VASP 6.6.1", "run_in": "rVV10", "as_run": ["VASP strained the relaxed crystal, in rVV10."], "in_general": "The cell is strained slightly along each independent direction, its atoms are relaxed, and the elastic constants are read from the stresses, in the ground state's own method and magnetic order. The moduli are Hill's means for a dense polycrystal at 0 K. They say how a perfect crystal gives at first, and nothing of when it yields or breaks. Our DFT code, VASP or ABINIT gives the forces and stresses, and our own scripts fit the constants to them. Outside our DFT code they also relax the atoms, and they correct VASP's stress for its cutoff."}, "notes": ["VASP strained the relaxed crystal, in rVV10."], "caution": "Some of these results are doubtful; see the notes after them.", "values": {"bulk_modulus_in_GPa": 29, "shear_modulus_in_GPa": 11, "Young's_modulus_in_GPa": 30}, "structure": {"cell": {"a": 5.989}, "sites": [["Cs", "4a", 0, 0, 0], ["F", "4b", 0.5, 0.5, 0.5]], "relaxed_in": "rVV10", "starting_structure": "a measured one from the Crystallography Open Database"}, "notes_on_the_results": {"notes": ["Elastic constants in GPa (atoms relaxed under strains of about 1%): C₁₁ = 58.5, C₁₂ = 14.1, C₄₄ = 7.0.", "A polycrystal, by Hill's mean: bulk modulus 28.9 GPa, shear modulus 11.4 GPa, Young's modulus 30.2 GPa, Poisson's ratio 0.33. The crystal is so anisotropic that the mean is only a rough guide, since Reuss's and Voigt's bounds put the shear modulus between 9.7 and 13.1 GPa."]}, "run_times": {"this_calculation": ["The learned potential PET-OMat, finite-difference Hessian to precondition DFT's relaxation, 2 runs (2 atoms): 1 s each on 4 vCPUs (AMD EPYC).", "VASP, rVV10 relaxation in a fixed cell for the elastic constants, 2 runs (2 atoms, 7×7×7 k-mesh, 1 step): 23 to 24 s each on 16 vCPUs (AMD EPYC).", "Together these used 13 vCPU-minutes."]}}